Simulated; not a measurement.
{"formula": "HfP2", "space_group": "Pnma", "property": "orbital make-up of the electronic states", "method": {"name": "r²SCAN, with Löwdin's projections of the states", "program": "our DFT code", "known_error": "In our tests on 61 crystals, our DFT code and VASP agreed within 0.05 eV on a centre and 1 point on a share nine times in ten, but another choice of orbitals often changes a share by 10 to 60% of itself, and typically moves a centre by 0.1 eV, or by 0.3 for an early metal's d and 0.7 for a metal's p."}, "notes": ["Our DFT code projects the states on free atoms' orbitals, made orthogonal by Löwdin's method, and our own script averages over energy, so counts and shares are approximate.", "A shell's centre is the mean energy of the middle 80% of its filled states, over all its element's atoms, and its marks are the means around their 10% and 90% points. Its count includes its share of the bonds, so a formally empty shell has one too.", "Energies are from the Fermi level, and states are counted down to −17 eV. A shell may have gaps between its marks, so its centre is a mean and needn't be a level. Weight in a distant band can pull a mark far out, and the centre too.", "Densities of states are of both spins, and are converged to about 5%, except beside narrow peaks and in dips. Those at the Fermi level are averaged over about 0.1 eV, so beside a steep edge they take in its tail.", "The rest of the states lies in shells that aren't named, such as most elements' outer s, or in no orbital, as between the atoms. Most metals' empty p shells aren't projected on, so their neighbours' counts and shares take in part of that weight.", "These states are calculated without spin–orbit coupling, which would split Hf 5d.", "The remaining notes are on the crystal's structure and ground state.", "A real form can lie above another if it is made at high pressure or temperature. DFT can also misrank two forms, as r²SCAN puts rutile above anatase, and hcp Co above bcc."], "caution": "The crystal's structure or ground state is in some doubt; see the notes after the results.", "structure": {"cell": {"a": 6.475, "b": 3.506, "c": 8.672}, "sites": [["Hf", "4c", 0.2205, 0.25, 0.1633], ["P", "4c", 0.0933, 0.25, 0.8557], ["P", "4c", 0.1088, 0.25, 0.4607]], "relaxed_in": "r²SCAN", "starting_structure": "a calculated one from the Materials Project"}, "values": {"filled_shells": {"Hf 5d": {"electrons_per_atom": 3.1, "centre_eV": -4.19, "lower_mark_eV": null, "upper_mark_eV": -1.5}, "P 3p": {"electrons_per_atom": 3.5, "centre_eV": -4.29, "lower_mark_eV": -8.6, "upper_mark_eV": -1.7}}, "states_at_the_fermi_level_per_eV_per_atom": 0.11, "mean_states_per_eV_per_atom_in_ranges_from_the_fermi_level": {"−1.5 to 0 eV": 0.2, "−0.3 to 0 eV": 0.098, "0 to 0.3 eV": 0.13, "0 to 1.5 eV": 0.36}, "shares_at_the_fermi_level_percent": {"P 3p": 43, "Hf 5d": 40, "the rest": 17}, "states_at_the_fermi_level_per_eV_per_atom_of_its_element": {"Hf 5d": 0.14, "P 3p": 0.075}}, "ground_state": {"method": "r²SCAN", "program": "our DFT code", "energy_above_hull_meV_per_atom": 6, "magnetic_order": "none"}, "notes_on_the_results": {"notes": ["Part of Hf 5d lies far down, among the s bands, which pull its lower mark down to −10.6 eV, so that isn't given as a value.", "Within 1.5 eV of the Fermi level the density of states, per eV and atom and averaged over about 0.1 eV, is highest (0.70) at +1.40 eV. Within 1.5 eV of the Fermi level it is lowest (0.083) at −0.30 eV.", "The remaining notes are on the crystal's structure and ground state.", "The crystal lies 6 meV per atom above another structure of this formula, one from Alexandria in space group I4/mcm."]}, "run_times": {"this_property": ["Our DFT code, r²SCAN single point with density of states (12 atoms, 240 k-points, 1,520-point k-mesh for the density of states): 48 s on 16 vCPUs (Intel Xeon)."]}}